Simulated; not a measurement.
{"formula": "YBO2Se", "space_group": "Cmc2_1", "property": "Seebeck coefficient against doping and temperature", "of": {"carriers": "holes"}, "method": {"name": "Boltzmann equation at a constant relaxation time, on r²SCAN's bands with spin–orbit coupling", "program": "The DFT code and BoltzTraP2 26.3.1", "known_error": "In our only tests with gaps over 1 eV in r²SCAN, on three oxides and TiCoSb, whose gaps reach 2.2 eV, it fell short of all 14 measured coefficients, typically by a third. Our checks add no k-points between the lines that a note describes, so a value can occasionally be off by several times what they show, above all where many bands cross near an edge, as in a supercell."}, "notes": ["Each mass is that of one parabolic band with as many holes and the same conductivity or Seebeck coefficient.", "While one sign of carrier conducts, the coefficient depends on how the relaxation time changes with energy, and not on its length. The second set of values has scattering in proportion to the density of states, which in doped crystals missed measurements by more, nearly always falling short, and sometimes had the wrong sign.", "The highest power factor is sought among the dopings of 10¹⁷ to 10²¹ per cm³ that give the coefficient the carriers' own sign, and leave the Fermi level within 0.5 eV of the gap.", "Doping only moves the Fermi level in the static crystal's bands, which is crude at 10²¹ per cm³. Phonon drag and polarons are left out, and whether the crystal can be so doped or so heated isn't calculated.", "The remaining notes are on the crystal's structure and ground state.", "The gap in r²SCAN is typically 20 to 30% too narrow, by our tests."], "caution": "Some of these results are doubtful; see the notes after them.", "values": {"net_doping_per_cm3": [1e+18, 1e+19, 1e+20, 1e+21], "seebeck_coefficient_microvolt_per_K": {"300 K": [530, 332, 138, 13], "600 K": [592, 394, 197, 38], "900 K": [630, 432, 235, 73]}, "seebeck_coefficient_with_scattering_by_density_of_states_microvolt_per_K": {"300 K": [521, 323, 128, -6], "600 K": [577, 379, 181, -5], "900 K": [607, 408, 209, 12]}, "seebeck_coefficient_by_axis_microvolt_per_K": {"a": {"300 K": [528, 330, 134, 19], "600 K": [589, 391, 194, 58], "900 K": [634, 436, 240, 102]}, "b": {"300 K": [446, 248, 73, 128], "600 K": [594, 400, 249, 302], "900 K": [849, 654, 481, 295]}, "c": {"300 K": [532, 334, 140, 9], "600 K": [594, 395, 198, 24], "900 K": [628, 430, 232, 51]}}, "conductivity_over_relaxation_time_1e18_per_ohm_m_s": {"300 K": [0.036, 0.36, 3.5, 22], "600 K": [0.033, 0.33, 3.2, 21], "900 K": [0.029, 0.29, 2.8, 19]}, "conductivity_over_relaxation_time_by_axis_1e18_per_ohm_m_s": {"a": {"300 K": [0.043, 0.43, 4.1, 25], "600 K": [0.038, 0.38, 3.6, 25], "900 K": [0.034, 0.34, 3.3, 24]}, "b": {"300 K": [5.1e-05, 0.00047, 0.0025, 0.027], "600 K": [2.9e-05, 0.00028, 0.0024, 0.079], "900 K": [4.3e-05, 0.00043, 0.0046, 0.14]}, "c": {"300 K": [0.065, 0.65, 6.3, 42], "600 K": [0.06, 0.6, 5.9, 38], "900 K": [0.054, 0.54, 5.2, 33]}}, "fermi_level_below_the_valence_band_top_eV": {"300 K": [-0.11, -0.04, 0.03, 0.3], "600 K": [-0.25, -0.13, 0.0, 0.29], "900 K": [-0.42, -0.24, -0.04, 0.26]}, "conductivity_mass_in_electron_masses": {"300 K": [0.78, 0.79, 0.81, 1.3], "600 K": [0.86, 0.86, 0.89, 1.3], "900 K": [0.96, 0.97, 1.0, 1.5]}, "seebeck_mass_in_electron_masses": {"300 K": [1.3, 1.3, 1.2, 0.43], "600 K": [1.1, 1.1, 1.0, 0.63], "900 K": [0.96, 0.96, 0.93, 0.84]}, "highest_power_factor_over_relaxation_time_1e10_W_per_m_K2_s": {"300 K": 6.8, "600 K": 12, "900 K": 17}, "doping_at_that_power_factor_per_cm3": {"300 K": 7e+19, "600 K": 1e+20, "900 K": 2e+20}, "seebeck_coefficient_at_that_power_factor_microvolt_per_K": {"300 K": 169, "600 K": 174, "900 K": 175}, "gap_of_these_bands_eV": 2.72}, "structure": {"cell": {"a": 5.635, "b": 16.49, "c": 4.18}, "sites": [["Y", "4a", 0, 0.1805, 0], ["B", "4a", 0, 0.0403, 0.4118], ["O", "4a", 0, 0.0315, 0.0808], ["O", "4a", 0, 0.116, 0.5155], ["Se", "4a", 0, 0.31, 0.5076]], "relaxed_in": "r²SCAN", "starting_structure": "a calculated one from the Open Quantum Materials Database"}, "ground_state": {"method": "r²SCAN", "program": "dft", "energy_above_hull_meV_per_atom": 0, "magnetic_order": "none"}, "notes_on_the_results": {"notes": ["The bands have a gap of 2.72 eV, against a gap of 2.77 eV without spin–orbit coupling.", "Within 0.3 eV of their top, the valence bands have maxima at Γ (one valley).", "The sums count the calculated bands' states within 1.2 eV of the band edges, with BoltzTraP2's limit on the Fermi function's argument (fd._FD_XMAX) set to 60. For the second set, our script finds the mean squared velocity at each energy in bins of 0.005 meV, on up to eight randomly shifted k-meshes.", "BoltzTraP2 interpolated the bands from 544 k-points that symmetry leaves distinct, and misses further points near the edges by about 1 meV. The crystal's lattice planes lie up to 8.2 Å apart, so each k-point near a band edge was put on a line of 16 across the zone, at right angles to those planes. As a check, the sums were repeated with lines of half as many, and with a Fourier series that is smoother from one line to the next, each time with other random shifts. That changes the given tables of Seebeck coefficients and conductivities by 3% or less, with a coefficient's size taken as at least 86 μV/K and at most 500.", "The values without an axis are for grains of all orientations side by side. It can conduct under 5% as well along b as it does at best, so the coefficient there is of little use."]}, "run_times": {"this_property": ["r²SCAN+SOC single point with band energies, 3 runs (10 atoms, 48 k-points): from 23 s (bands at 48 k-points) to 43 s (bands at 144 k-points) on 16 vCPUs (AMD EPYC), summing to 95 s.", "r²SCAN+SOC single point with band energies, 2 runs (10 atoms, 48 k-points, bands at 152 k-points): 4.1 min each on 4 vCPUs (Intel Xeon).", "BoltzTraP2, band interpolation and Boltzmann transport, 3 runs (10 atoms, 14 bands): from 25 s (366 irreducible k-points) to 32 s (544 irreducible k-points) on 4 vCPUs (AMD EPYC), summing to 86 s.", "BoltzTraP2, band interpolation and search for valleys (10 atoms, 14 bands, 246 irreducible k-points): 3 s on 4 vCPUs (AMD EPYC).", "Together these used 64 vCPU-minutes."]}}